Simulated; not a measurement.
{"formula": "Zr4GeTe5", "space_group": "C2/m", "property": "Bader charges", "method": {"name": "r²SCAN+rVV10, with Bader's analysis of the density", "program": "our DFT code", "known_error": "In our tests on over 100 crystals, our DFT code's and VASP's mean charges of an element differed by 0.01 e in the median, and by about 0.3 e at most, in perchlorates, where our DFT code's match a calculation with all the electrons."}, "notes": ["Sites are numbered by element in the order of the structure's list, and are given only where an element's atoms differ by 0.05 e or more.", "A Bader charge is not an oxidation state: in a salt it's usually smaller, and in an alloy it also counts how the atoms share the space.", "Our own script averages the atoms' charges, and gives any maximum of the density on a bond between two like atoms of a non-metal or metalloid to those atoms.", "Electrons between the atoms, as in an electride, count as an atom's unless the density has a maximum there.", "The values leave out spin–orbit coupling."], "values": {"mean_charges_e": {"Zr": 1.65, "Ge": -1.84, "Te": -0.95}, "charges_of_unlike_sites_e": {"Te1": -0.99, "Te2": -1.01, "Te3": -0.88}, "mean_basin_volumes_Å3": {"Zr": 15.2, "Ge": 27.1, "Te": 37.1}}, "structure": {"cell": {"a": 17.497, "b": 3.933, "c": 8.132, "beta": 101.98}, "sites": [["Zr", "4i", 0.157, 0, 0.0727], ["Zr", "4i", 0.5004, 0, 0.228], ["Ge", "2a", 0, 0, 0], ["Te", "2c", 0, 0, 0.5], ["Te", "4i", 0.33, 0, 0.1872], ["Te", "4i", 0.3329, 0, 0.6638]], "relaxed_in": "r²SCAN+rVV10", "starting_structure": "a calculated one from the Alexandria database"}, "ground_state": {"method": "r²SCAN+rVV10", "program": "our DFT code", "energy_above_hull_meV_per_atom": 30, "magnetic_order": "none"}, "run_times": {"this_property": ["Our DFT code, r²SCAN+rVV10 single point with Bader charges (10 atoms, 405 k-points): 22 s on 16 vCPUs (AMD EPYC)."]}}